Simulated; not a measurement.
{"series": "AlN with 6 X on cation sites and 6 Gd on cation sites, in a cell of 48 formula units, stress-free", "what_changes": "the element X", "about": "These values are gathered from the members' own records, and the series may have further members that aren't given here. A pair of members is compared in the methods that have both. The methods disagree on it if two put it in opposite orders, each by more than any stated margin, and it's otherwise too close to tell if one is within that margin. Signs are counted likewise. A percentage is null where the mean size is within the margin. Agreement between methods doesn't show that they're right.", "quantities": [{"quantity": "the rock salt phase's energy over the wurtzite phase's, in meV per formula unit", "methods_and_checks": ["DFT, from structures that the learned potential PET-MAD proposed. Each semilocal functional has its own relaxations, and any other method is a single point on those of r²SCAN+rVV10. Rock salt's cations are always quasi-random. The nearest checks against measurements follow, for r²SCAN+rVV10. The dopant's share past which rock salt is lower than wurtzite, against where it first appears in films: 33% off on 4 values (mark 25%). This missed our marks. It's 49% against 35 to 40% in AlScN, 37% against 58% in ZnMgO, and 19% against 30% in AlCrN."], "members": [{"member": "B", "note": "No value, as the rock salt phase distorted past our own limit of 0.40 Å rms."}, {"member": "In", "r²SCAN+rVV10": 444.5, "r²SCAN": 486.1, "PBEsol": 355.7, "LDA": 352.9, "HSE06": 456.5}, {"member": "Ga", "r²SCAN+rVV10": 443.0, "r²SCAN": 485.7, "PBEsol": 346.5, "LDA": 343.5, "HSE06": 448.1}], "agreement": {"margin": 2.0, "all methods": {"on_each_member's_sign": {"agree": 2, "disagree": 0}, "on_each_pair's_order": {"agree": 0, "disagree": 0, "too_close_to_tell": 1}}, "r²SCAN against r²SCAN+rVV10": {"on_each_member's_sign": {"agree": 2, "disagree": 0}, "on_each_pair's_order": {"agree": 0, "disagree": 0, "too_close_to_tell": 1}, "mean_difference": 42.2, "mean_absolute_difference_as_percent_of_the_mean_size": 9.5, "mean_absolute_difference_in_changes_between_members_as_percent_of_their_mean_size": null}, "PBEsol against r²SCAN+rVV10": {"on_each_member's_sign": {"agree": 2, "disagree": 0}, "on_each_pair's_order": {"agree": 0, "disagree": 0, "too_close_to_tell": 1}, "mean_difference": -92.7, "mean_absolute_difference_as_percent_of_the_mean_size": 20.9, "mean_absolute_difference_in_changes_between_members_as_percent_of_their_mean_size": null}, "LDA against r²SCAN+rVV10": {"on_each_member's_sign": {"agree": 2, "disagree": 0}, "on_each_pair's_order": {"agree": 0, "disagree": 0, "too_close_to_tell": 1}, "mean_difference": -95.6, "mean_absolute_difference_as_percent_of_the_mean_size": 21.5, "mean_absolute_difference_in_changes_between_members_as_percent_of_their_mean_size": null}, "HSE06 against r²SCAN+rVV10": {"on_each_member's_sign": {"agree": 2, "disagree": 0}, "on_each_pair's_order": {"agree": 0, "disagree": 0, "too_close_to_tell": 1}, "mean_difference": 8.55, "mean_absolute_difference_as_percent_of_the_mean_size": 1.9, "mean_absolute_difference_in_changes_between_members_as_percent_of_their_mean_size": null}}}, {"quantity": "the wurtzite phase's gap, in eV", "methods_and_checks": ["DFT, from structures that the learned potential PET-MAD proposed. Each semilocal functional has its own relaxations, and any other method is a single point on those of r²SCAN+rVV10. The gap counts a defect's level. The nearest checks against measurements follow. The HSE06 gap, against AlScN, AlBN, AlYN and ZnMgO films: 12% off on 13 values (mark 10%); the changes are 39% off; 7 of 8 go the right way. This missed our marks."], "members": [{"member": "B", "r²SCAN+rVV10": 3.06, "r²SCAN": 3.02, "PBEsol": 2.58, "LDA": 2.66, "HSE06": 3.79}, {"member": "In", "r²SCAN+rVV10": 3.02, "r²SCAN": 3.03, "PBEsol": 2.5, "LDA": 2.67, "HSE06": 3.79}, {"member": "Ga", "r²SCAN+rVV10": 3.52, "r²SCAN": 3.54, "PBEsol": 2.93, "LDA": 3.13, "HSE06": 4.3}], "agreement": {"margin": 0.03, "all methods": {"on_each_member's_sign": {"agree": 3, "disagree": 0}, "on_each_pair's_order": {"agree": 2, "disagree": 0, "too_close_to_tell": 1}}, "r²SCAN against r²SCAN+rVV10": {"on_each_member's_sign": {"agree": 3, "disagree": 0}, "on_each_pair's_order": {"agree": 2, "disagree": 0, "too_close_to_tell": 1}, "mean_difference": -0.00333, "mean_absolute_difference_as_percent_of_the_mean_size": 0.7, "mean_absolute_difference_in_changes_between_members_as_percent_of_their_mean_size": 12.0}, "PBEsol against r²SCAN+rVV10": {"on_each_member's_sign": {"agree": 3, "disagree": 0}, "on_each_pair's_order": {"agree": 3, "disagree": 0}, "mean_difference": -0.53, "mean_absolute_difference_as_percent_of_the_mean_size": 16.6, "mean_absolute_difference_in_changes_between_members_as_percent_of_their_mean_size": 22.0}, "LDA against r²SCAN+rVV10": {"on_each_member's_sign": {"agree": 3, "disagree": 0}, "on_each_pair's_order": {"agree": 2, "disagree": 0, "too_close_to_tell": 1}, "mean_difference": -0.38, "mean_absolute_difference_as_percent_of_the_mean_size": 11.9, "mean_absolute_difference_in_changes_between_members_as_percent_of_their_mean_size": 10.0}, "HSE06 against r²SCAN+rVV10": {"on_each_member's_sign": {"agree": 3, "disagree": 0}, "on_each_pair's_order": {"agree": 2, "disagree": 0, "too_close_to_tell": 1}, "mean_difference": 0.76, "mean_absolute_difference_as_percent_of_the_mean_size": 23.7, "mean_absolute_difference_in_changes_between_members_as_percent_of_their_mean_size": 10.0}}}, {"quantity": "the barrier to uniform reversal by the layered hexagonal structure, in meV per formula unit", "methods_and_checks": ["DFT, from structures that the learned potential PET-MAD proposed. Each semilocal functional has its own relaxations, and any other method is a single point on those of r²SCAN+rVV10. A barrier is its top over the starting state, so it leaves out the larger climb from any lower structure on the way. Barriers have no measured values. The nearest checks against measurements follow, for r²SCAN+rVV10. The steepest slope of a uniform reversal's energy against its polarisation, in stress-free cells, against alloy films' coercive fields: 4.0 times as large on 9 values (mark 50%). This missed our marks. In clamped AlScN it's 6 times. Films switch by nuclei and moving walls. That slope's relative changes, against those of coercive fields: the changes are 39% off; 12 of 14 go the right way. This met our marks."], "members": [{"member": "B", "r²SCAN+rVV10": 291.7, "r²SCAN": 295.6, "PBEsol": 253.0, "LDA": 256.4, "HSE06": 289.0}, {"member": "In", "r²SCAN+rVV10": 273.5, "r²SCAN": 281.9, "PBEsol": 233.3, "LDA": 236.0, "HSE06": 272.3}, {"member": "Ga", "r²SCAN+rVV10": 266.3, "r²SCAN": 275.2, "PBEsol": 224.2, "LDA": 226.5, "HSE06": 263.4}], "agreement": {"margin": 2.0, "all methods": {"on_each_member's_sign": {"agree": 3, "disagree": 0}, "on_each_pair's_order": {"agree": 3, "disagree": 0}}, "r²SCAN against r²SCAN+rVV10": {"on_each_member's_sign": {"agree": 3, "disagree": 0}, "on_each_pair's_order": {"agree": 3, "disagree": 0}, "mean_difference": 7.07, "mean_absolute_difference_as_percent_of_the_mean_size": 2.5, "mean_absolute_difference_in_changes_between_members_as_percent_of_their_mean_size": 19.7}, "PBEsol against r²SCAN+rVV10": {"on_each_member's_sign": {"agree": 3, "disagree": 0}, "on_each_pair's_order": {"agree": 3, "disagree": 0}, "mean_difference": -40.3, "mean_absolute_difference_as_percent_of_the_mean_size": 14.6, "mean_absolute_difference_in_changes_between_members_as_percent_of_their_mean_size": 13.4}, "LDA against r²SCAN+rVV10": {"on_each_member's_sign": {"agree": 3, "disagree": 0}, "on_each_pair's_order": {"agree": 3, "disagree": 0}, "mean_difference": -37.5, "mean_absolute_difference_as_percent_of_the_mean_size": 13.5, "mean_absolute_difference_in_changes_between_members_as_percent_of_their_mean_size": 17.7}, "HSE06 against r²SCAN+rVV10": {"on_each_member's_sign": {"agree": 3, "disagree": 0}, "on_each_pair's_order": {"agree": 3, "disagree": 0}, "mean_difference": -2.27, "mean_absolute_difference_as_percent_of_the_mean_size": 0.8, "mean_absolute_difference_in_changes_between_members_as_percent_of_their_mean_size": 6.7}}}, {"quantity": "the barrier on the lowest free path found, in meV per formula unit", "methods_and_checks": ["DFT, from structures that the learned potential PET-MAD proposed. Each semilocal functional has its own relaxations, and any other method is a single point on those of r²SCAN+rVV10. A barrier is its top over the starting state, so it leaves out the larger climb from any lower structure on the way. On a free path the rows of atoms needn't reverse in step, so its barrier depends on the cell's size. The main method is r²SCAN+rVV10. The other methods have only the saddle that is highest in the main one. Barriers have no measured values. The nearest checks against measurements follow, for r²SCAN+rVV10. The steepest slope of a uniform reversal's energy against its polarisation, in stress-free cells, against alloy films' coercive fields: 4.0 times as large on 9 values (mark 50%). This missed our marks. In clamped AlScN it's 6 times. Films switch by nuclei and moving walls. That slope's relative changes, against those of coercive fields: the changes are 39% off; 12 of 14 go the right way. This met our marks."], "members": [{"member": "B", "r²SCAN+rVV10": 38.3, "r²SCAN": 36.0, "PBEsol": 39.8, "LDA": 36.8, "HSE06": 38.0}, {"member": "In", "r²SCAN+rVV10": 75.3, "r²SCAN": 69.1, "PBEsol": 74.0, "LDA": 79.0, "HSE06": 67.0}, {"member": "Ga", "r²SCAN+rVV10": 69.1, "r²SCAN": 64.1, "PBEsol": 69.0, "LDA": 73.3, "HSE06": 62.7}], "agreement": {"margin": 2.0, "all methods": {"on_each_member's_sign": {"agree": 3, "disagree": 0}, "on_each_pair's_order": {"agree": 3, "disagree": 0}}, "r²SCAN against r²SCAN+rVV10": {"on_each_member's_sign": {"agree": 3, "disagree": 0}, "on_each_pair's_order": {"agree": 3, "disagree": 0}, "mean_difference": -4.5, "mean_absolute_difference_as_percent_of_the_mean_size": 7.4, "mean_absolute_difference_in_changes_between_members_as_percent_of_their_mean_size": 10.5}, "PBEsol against r²SCAN+rVV10": {"on_each_member's_sign": {"agree": 3, "disagree": 0}, "on_each_pair's_order": {"agree": 3, "disagree": 0}, "mean_difference": 0.0333, "mean_absolute_difference_as_percent_of_the_mean_size": 1.6, "mean_absolute_difference_in_changes_between_members_as_percent_of_their_mean_size": 7.6}, "LDA against r²SCAN+rVV10": {"on_each_member's_sign": {"agree": 3, "disagree": 0}, "on_each_pair's_order": {"agree": 3, "disagree": 0}, "mean_difference": 2.13, "mean_absolute_difference_as_percent_of_the_mean_size": 5.1, "mean_absolute_difference_in_changes_between_members_as_percent_of_their_mean_size": 15.4}, "HSE06 against r²SCAN+rVV10": {"on_each_member's_sign": {"agree": 3, "disagree": 0}, "on_each_pair's_order": {"agree": 3, "disagree": 0}, "mean_difference": -5.0, "mean_absolute_difference_as_percent_of_the_mean_size": 8.2, "mean_absolute_difference_in_changes_between_members_as_percent_of_their_mean_size": 21.6}}}, {"quantity": "the polarisation that reverses by the layered hexagonal structure, in μC/cm²", "methods_and_checks": ["DFT, from structures that the learned potential PET-MAD proposed. Each semilocal functional has its own relaxations, and any other method is a single point on those of r²SCAN+rVV10. The nearest checks against measurements follow, for r²SCAN+rVV10. The polarisation, against the remanent one of AlScN, AlBN, AlYN, AlGdN, GaScN and ZnMgO films: 7% off on 15 values (mark 10%); the changes are 37% off; 6 of 6 go the right way. This met our marks."], "members": [{"member": "B", "r²SCAN+rVV10": 130.9, "r²SCAN": 130.5, "PBEsol": 129.8, "LDA": 131.8}, {"member": "In", "r²SCAN+rVV10": 121.4, "r²SCAN": 121.2, "PBEsol": 121.0, "LDA": 123.0}, {"member": "Ga", "r²SCAN+rVV10": 125.6, "r²SCAN": 125.3, "PBEsol": 124.7, "LDA": 126.7}], "agreement": {"margin": 0.3, "all methods": {"on_each_member's_sign": {"agree": 3, "disagree": 0}, "on_each_pair's_order": {"agree": 3, "disagree": 0}}, "r²SCAN against r²SCAN+rVV10": {"on_each_member's_sign": {"agree": 3, "disagree": 0}, "on_each_pair's_order": {"agree": 3, "disagree": 0}, "mean_difference": -0.3, "mean_absolute_difference_as_percent_of_the_mean_size": 0.2, "mean_absolute_difference_in_changes_between_members_as_percent_of_their_mean_size": 2.1}, "PBEsol against r²SCAN+rVV10": {"on_each_member's_sign": {"agree": 3, "disagree": 0}, "on_each_pair's_order": {"agree": 3, "disagree": 0}, "mean_difference": -0.8, "mean_absolute_difference_as_percent_of_the_mean_size": 0.6, "mean_absolute_difference_in_changes_between_members_as_percent_of_their_mean_size": 7.4}, "LDA against r²SCAN+rVV10": {"on_each_member's_sign": {"agree": 3, "disagree": 0}, "on_each_pair's_order": {"agree": 3, "disagree": 0}, "mean_difference": 1.2, "mean_absolute_difference_as_percent_of_the_mean_size": 1.0, "mean_absolute_difference_in_changes_between_members_as_percent_of_their_mean_size": 7.4}}}]}